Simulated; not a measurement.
{"material": "amorphous Be₀.₉Ba₀.₁O₀.₈₆N₀.₁ on monolayer MoSe₂", "family": "amorphous insulators on monolayer channels", "design": {"channel": "MoSe2", "host": "Be", "guest": "Ba", "share": 0.1, "nitrogen": 0.1}, "what": "one cell of amorphous Be₀.₉Ba₀.₁O₀.₈₆N₀.₁", "formula": "Ba7Be66N6O64", "method": "Quenched from the melt with the learned potential PET-MAD, which also gave the vibrations, and relaxed with its cell in r²SCAN (our DFT code). The gap with vibrations is from one snapshot, so its difference from the gap at rest is noisy. A gap is at Γ. It passes over one filled level for every 20 anions, and up to as many empty ones that are spread over fewer than ten atoms. The optical permittivity is from r²SCAN in VASP.", "check_against_measurements": {"summary": "This method failed its check, against 20 barriers for holes by photoemission on MoS₂ and WS₂ of one or more layers. A change of insulator was 1.31 eV off (root mean square), where 0.5 was allowed and predicting no change gives 1.28. The values were 1.0 eV off, and the worst, one each of TiO₂ and ZnO, 2.5 eV. Three changes of channel on silica were 0.95 eV off, against 0.57. Six conduction edges by internal photoemission were from 0.4 eV too low to 1.4 eV too high. These figures are from before hydrogen was tethered to the anions in the melt. The channel's gap, which the barrier for electrons subtracts, is unchecked, as are the density, the permittivity and the bonds.", "properties": {}}, "caveats": ["By our own rule, a cell is partly crystallised if its cations' strongest Bragg peak is over half a perfect crystal's. Glassy ones have 0.15 to 0.4 of it, and some lie between.", "The hybrid's gaps of these glasses can miss those of real films by about 2 eV either way. Silica's is 9.9 eV against a measured 8.9 (Afanas'ev and Stesmans, 2000)."], "quench_ps": 15.3, "partly_crystallised": false, "density_g_cm3": 3.069, "optical_permittivity_zz": 2.879, "gap_ev": {"r2scan": 4.409, "hse06": 5.484, "dielectric_dependent_pbe0": 7.077, "dielectric_dependent_pbe0_with_vibrations": 6.498}, "cations": {"Ba": {"anions_around": 7.429, "median_bond_angstrom": 2.832}, "Be": {"anions_around": 3.545, "median_bond_angstrom": 1.623}}, "largest_force_left_ev_angstrom": 0.037, "structure_from_learned_potential": {"lattice_angstrom": [[11.335, 0.0, 0.0], [0.0, 11.335, 0.0], [0.0, 0.0, 11.335]], "sites_fractional": [["O", 0.3192, 0.6404, 0.2144], ["O", 0.5984, 0.2118, 0.7205], ["O", 0.0049, 0.8052, 0.9848], ["Be", 0.1156, 0.7975, 0.057], ["O", 0.7294, 0.0984, 0.5449], ["O", 0.515, 0.2837, 0.9021], ["Be", 0.1186, 0.7368, 0.5786], ["Be", 0.8879, 0.3822, 0.7336], ["O", 0.0947, 0.6176, 0.6446], ["O", 0.4138, 0.374, 0.4867], ["Be", 0.4079, 0.7101, 0.3023], ["O", 0.5256, 0.3543, 0.1249], ["Be", 0.2297, 0.1834, 0.692], ["Be", 0.3817, 0.0299, 0.8211], ["Ba", 0.005, 0.6027, 0.8738], ["O", 0.8734, 0.4066, 0.056], ["O", 0.5843, 0.9159, 0.4889], ["Be", 0.5253, 0.7869, 0.5114], ["O", 0.2429, 0.7867, 0.5821], ["Be", 0.774, 0.0572, 0.4218], ["Be", 0.338, 0.8668, 0.6557], ["Be", 0.707, 0.9629, 0.5788], ["Be", 0.0307, 0.5389, 0.3225], ["O", 0.4384, 0.0201, 0.3333], ["Be", 0.4762, 0.812, 0.7711], ["Be", 0.3628, 0.1024, 0.5966], ["Be", 0.6252, 0.2054, 0.8584], ["O", 0.1063, 0.1989, 0.7445], ["Be", 0.6129, 0.1668, 0.5788], ["N", 0.1131, 0.3309, 0.0495], ["Be", 0.2781, 0.5713, 0.9502], ["Be", 0.6692, 0.9093, 0.3689], ["O", 0.2669, 0.1927, 0.3288], ["Be", 0.6031, 0.8157, 0.9911], ["Be", 0.134, 0.4592, 0.1102], ["O", 0.3916, 0.0281, 0.9591], ["Be", 0.2861, 0.7518, 0.8805], ["O", 0.531, 0.6425, 0.2836], ["Be", 0.0366, 0.5108, 0.5803], ["O", 0.857, 0.7158, 0.3896], ["Be", 0.1898, 0.2082, 0.4417], ["O", 0.4622, 0.7642, 0.641], ["O", 0.1222, 0.7558, 0.1871], ["Be", 0.186, 0.6314, 0.1802], ["Be", 0.7719, 0.1162, 0.2389], ["O", 0.7978, 0.91, 0.4552], ["O", 0.1343, 0.5034, 0.244], ["O", 0.7587, 0.3945, 0.7087], ["O", 0.0199, 0.798, 0.5089], ["Be", 0.3693, 0.723, 0.1161], ["N", 0.7451, 0.9234, 0.7129], ["O", 0.9669, 0.3642, 0.8421], ["O", 0.9177, 0.5436, 0.2436], ["Be", 0.2507, 0.3243, 0.0071], ["O", 0.237, 0.8955, 0.3444], ["Be", 0.9247, 0.8427, 0.4017], ["Be", 0.9057, 0.8554, 0.9171], ["O", 0.8778, 0.115, 0.3422], ["O", 0.5346, 0.1173, 0.1254], ["Be", 0.9293, 0.4299, 0.1773], ["Be", 0.51, 0.2788, 0.4643], ["Be", 0.5155, 0.6593, 0.9467], ["O", 0.8316, 0.0173, 0.1481], ["Ba", 0.1133, 0.0678, 0.9358], ["Ba", 0.6727, 0.5112, 0.1059], ["Be", 0.5852, 0.251, 0.1904], ["Be", 0.9394, 0.6807, 0.5026], ["Be", 0.4578, 0.2448, 0.762], ["O", 0.2363, 0.6349, 0.8262], ["O", 0.982, 0.3992, 0.6343], ["O", 0.6339, 0.6994, 0.4872], ["Ba", 0.6299, 0.589, 0.6996], ["Be", 0.2998, 0.4041, 0.7975], ["Ba", 0.0189, 0.0521, 0.5695], ["O", 0.3759, 0.6782, 0.9821], ["O", 0.9505, 0.3051, 0.2302], ["O", 0.4, 0.7517, 0.4376], ["Be", 0.6227, 0.6194, 0.3768], ["Be", 0.8356, 0.0842, 0.0006], ["O", 0.6307, 0.3062, 0.5313], ["Be", 0.9723, 0.3319, 0.9744], ["Be", 0.3325, 0.9108, 0.9423], ["N", 0.7048, 0.1132, 0.9226], ["O", 0.3375, 0.2328, 0.0529], ["O", 0.361, 0.9613, 0.5518], ["O", 0.6736, 0.833, 0.254], ["O", 0.9974, 0.9121, 0.3079], ["O", 0.3244, 0.4275, 0.9311], ["O", 0.1861, 0.4244, 0.7363], ["Be", 0.5469, 0.0834, 0.2693], ["Be", 0.3561, 0.6914, 0.5654], ["O", 0.5824, 0.7092, 0.0699], ["Be", 0.6989, 0.8281, 0.8136], ["O", 0.2271, 0.8404, 0.9855], ["O", 0.6739, 0.047, 0.3158], ["Be", 0.6178, 0.0566, 0.0227], ["Be", 0.2983, 0.8587, 0.4622], ["O", 0.9249, 0.1969, 0.032], ["N", 0.3582, 0.1417, 0.7414], ["Be", 0.4654, 0.2786, 0.0319], ["Be", 0.3783, 0.0985, 0.0779], ["Be", 0.8293, 0.8045, 0.7017], ["Be", 0.8408, 0.2782, 0.1173], ["Be", 0.5645, 0.7593, 0.2017], ["O", 0.9998, 0.5527, 0.4557], ["O", 0.6507, 0.9262, 0.0465], ["Be", 0.4715, 0.4211, 0.8796], ["Ba", 0.3639, 0.4253, 0.2772], ["O", 0.3291, 0.5637, 0.6079], ["Be", 0.1219, 0.8514, 0.2843], ["Be", 0.3459, 0.9349, 0.2533], ["Be", 0.2062, 0.1091, 0.2349], ["Be", 0.3958, 0.1522, 0.3465], ["Be", 0.3835, 0.4386, 0.5981], ["O", 0.8364, 0.7072, 0.6064], ["O", 0.4212, 0.387, 0.7314], ["O", 0.4837, 0.1384, 0.5233], ["Be", 0.9489, 0.0198, 0.2406], ["O", 0.2379, 0.161, 0.5569], ["Be", 0.4743, 0.0017, 0.4737], ["O", 0.0575, 0.2244, 0.4317], ["Be", 0.7702, 0.019, 0.8292], ["O", 0.5124, 0.2269, 0.3192], ["Be", 0.0344, 0.237, 0.1307], ["N", 0.5789, 0.774, 0.8574], ["O", 0.5449, 0.5302, 0.9034], ["O", 0.83, 0.7667, 0.8374], ["O", 0.426, 0.823, 0.1994], ["Be", 0.8278, 0.6026, 0.3233], ["Be", 0.0732, 0.3382, 0.742], ["N", 0.3519, 0.8803, 0.8007], ["O", 0.0663, 0.1195, 0.2099], ["Ba", 0.8338, 0.3534, 0.4484], ["O", 0.2887, 0.0315, 0.1622], ["Be", 0.7634, 0.7481, 0.4916], ["Be", 0.9942, 0.1983, 0.3167], ["O", 0.8887, 0.9912, 0.9029], ["O", 0.7198, 0.5306, 0.3501], ["Be", 0.6636, 0.3175, 0.6618], ["Be", 0.7252, 0.9193, 0.1596], ["O", 0.1725, 0.5715, 0.0442], ["O", 0.7291, 0.2401, 0.1888], ["Be", 0.2168, 0.5666, 0.7018]]}, "structure_after_r2scan": {"lattice_angstrom": [[11.31, -0.156, -0.021], [-0.156, 11.365, 0.013], [-0.021, 0.013, 11.216]], "sites_fractional": [["O", 0.3005, 0.6449, 0.2164], ["O", 0.5942, 0.2108, 0.7107], ["O", 0.0346, 0.8357, 0.9651], ["Be", 0.1241, 0.8038, 0.0576], ["O", 0.7211, 0.1041, 0.5406], ["O", 0.5154, 0.2728, 0.8988], ["Be", 0.113, 0.7386, 0.5897], ["Be", 0.8919, 0.3838, 0.7292], ["O", 0.0941, 0.6172, 0.6558], ["O", 0.4202, 0.3902, 0.4664], ["Be", 0.3992, 0.7092, 0.2983], ["O", 0.5254, 0.3582, 0.1], ["Be", 0.2293, 0.1786, 0.6943], ["Be", 0.3793, 0.0231, 0.823], ["Ba", 0.0085, 0.6069, 0.876], ["O", 0.8995, 0.4232, 0.0587], ["O", 0.5822, 0.9141, 0.4863], ["Be", 0.5194, 0.7855, 0.513], ["O", 0.2402, 0.7823, 0.5826], ["Be", 0.7713, 0.066, 0.4169], ["Be", 0.3407, 0.8586, 0.6576], ["Be", 0.7081, 0.9648, 0.5739], ["Be", 0.019, 0.5555, 0.325], ["O", 0.4393, 0.0215, 0.3262], ["Be", 0.4798, 0.8084, 0.7744], ["Be", 0.3576, 0.0953, 0.595], ["Be", 0.624, 0.201, 0.8483], ["O", 0.1072, 0.1998, 0.7475], ["Be", 0.6029, 0.171, 0.5671], ["N", 0.1231, 0.3236, 0.0445], ["Be", 0.2889, 0.5627, 0.9506], ["Be", 0.6692, 0.9115, 0.3693], ["O", 0.2724, 0.1882, 0.3332], ["Be", 0.6095, 0.8162, 0.9931], ["Be", 0.1316, 0.4544, 0.0957], ["O", 0.3916, 0.0225, 0.9622], ["Be", 0.306, 0.7384, 0.8856], ["O", 0.5196, 0.6372, 0.2805], ["Be", 0.0377, 0.5152, 0.5821], ["O", 0.8437, 0.7194, 0.4027], ["Be", 0.1906, 0.2038, 0.4434], ["O", 0.4567, 0.7643, 0.6433], ["O", 0.102, 0.7515, 0.1841], ["Be", 0.1716, 0.6308, 0.1735], ["Be", 0.7729, 0.1254, 0.2318], ["O", 0.7982, 0.9288, 0.4502], ["O", 0.102, 0.5012, 0.2285], ["O", 0.7622, 0.3934, 0.7026], ["O", 0.0096, 0.8046, 0.5309], ["Be", 0.3484, 0.734, 0.1085], ["N", 0.7498, 0.9193, 0.7069], ["O", 0.9699, 0.368, 0.8394], ["O", 0.9001, 0.546, 0.2569], ["Be", 0.2598, 0.3192, 0.0045], ["O", 0.2318, 0.8879, 0.3428], ["Be", 0.9074, 0.8516, 0.4054], ["Be", 0.92, 0.8697, 0.9092], ["O", 0.8762, 0.1239, 0.3383], ["O", 0.5384, 0.1314, 0.1132], ["Be", 0.9571, 0.4449, 0.1864], ["Be", 0.518, 0.3025, 0.4446], ["Be", 0.5283, 0.6521, 0.9595], ["O", 0.8311, 0.0229, 0.1446], ["Ba", 0.1161, 0.0777, 0.9417], ["Ba", 0.6934, 0.5175, 0.116], ["Be", 0.5912, 0.2625, 0.1815], ["Be", 0.9331, 0.6872, 0.5129], ["Be", 0.4555, 0.2457, 0.7579], ["O", 0.2495, 0.629, 0.8273], ["O", 0.9877, 0.3979, 0.629], ["O", 0.6173, 0.6895, 0.495], ["Ba", 0.6012, 0.5679, 0.7067], ["Be", 0.3151, 0.405, 0.7975], ["Ba", 0.0052, 0.0567, 0.5764], ["O", 0.3901, 0.6633, 0.9872], ["O", 0.958, 0.3099, 0.2303], ["O", 0.3949, 0.7501, 0.4362], ["Be", 0.6027, 0.6116, 0.3817], ["Be", 0.8361, 0.0933, 0.9937], ["O", 0.6302, 0.3095, 0.523], ["Be", 0.979, 0.336, 0.9721], ["Be", 0.3383, 0.902, 0.9489], ["N", 0.7062, 0.1116, 0.9131], ["O", 0.3371, 0.2219, 0.0509], ["O", 0.3612, 0.9559, 0.551], ["O", 0.6723, 0.8341, 0.2569], ["O", 0.9906, 0.9127, 0.3107], ["O", 0.3384, 0.4232, 0.9377], ["O", 0.1925, 0.4241, 0.7467], ["Be", 0.5452, 0.0914, 0.2611], ["Be", 0.3492, 0.6877, 0.5623], ["O", 0.5993, 0.7098, 0.074], ["Be", 0.7048, 0.8255, 0.8123], ["O", 0.2569, 0.8156, 0.0166], ["O", 0.6713, 0.053, 0.3054], ["Be", 0.6181, 0.059, 0.0147], ["Be", 0.2933, 0.8535, 0.462], ["O", 0.924, 0.2067, 0.0309], ["N", 0.3572, 0.133, 0.7418], ["Be", 0.475, 0.2411, 0.0322], ["Be", 0.3618, 0.09, 0.0763], ["Be", 0.833, 0.8005, 0.7012], ["Be", 0.8536, 0.2933, 0.121], ["Be", 0.5624, 0.7575, 0.2019], ["O", 0.0015, 0.568, 0.4601], ["O", 0.6405, 0.9321, 0.0508], ["Be", 0.4932, 0.409, 0.9554], ["Ba", 0.3575, 0.4265, 0.2568], ["O", 0.3241, 0.5593, 0.6026], ["Be", 0.1116, 0.8488, 0.2844], ["Be", 0.3437, 0.9315, 0.2525], ["Be", 0.2063, 0.108, 0.2392], ["Be", 0.404, 0.1533, 0.3657], ["Be", 0.3785, 0.4351, 0.586], ["O", 0.8264, 0.6905, 0.6174], ["O", 0.4158, 0.3761, 0.71], ["O", 0.4714, 0.1399, 0.5086], ["Be", 0.9459, 0.0231, 0.2417], ["O", 0.2332, 0.1514, 0.5591], ["Be", 0.4721, 0.997, 0.4681], ["O", 0.0602, 0.227, 0.4332], ["Be", 0.7729, 0.0193, 0.8215], ["O", 0.5174, 0.2371, 0.3099], ["Be", 0.0381, 0.2388, 0.1307], ["N", 0.5846, 0.769, 0.858], ["O", 0.5624, 0.5225, 0.924], ["O", 0.8407, 0.7739, 0.8416], ["O", 0.4246, 0.8208, 0.1982], ["Be", 0.8136, 0.605, 0.3361], ["Be", 0.0787, 0.3392, 0.7439], ["N", 0.3521, 0.8708, 0.8072], ["O", 0.0665, 0.1213, 0.2104], ["Ba", 0.838, 0.3565, 0.4459], ["O", 0.2778, 0.0242, 0.1624], ["Be", 0.7485, 0.7137, 0.507], ["Be", 0.9968, 0.2028, 0.3169], ["O", 0.8939, 0.0023, 0.8952], ["O", 0.7055, 0.5303, 0.3634], ["Be", 0.6661, 0.3153, 0.6551], ["Be", 0.7185, 0.9273, 0.1633], ["O", 0.1761, 0.5678, 0.0383], ["O", 0.7338, 0.2538, 0.1832], ["Be", 0.219, 0.5615, 0.7053]]}, "run_times": ["r²SCAN and HSE06 on the channel in our DFT code, 2 runs (3 to 12 atoms): 10 to 58 s each on 16 vCPUs (AMD EPYC).", "melt, quench and vibrations of the glass with PET-MAD, 6 runs (143 atoms): 3,518 to 4,256 s each on 4 vCPUs (AMD EPYC).", "r²SCAN relaxation of the glass in our DFT code, 6 runs (143 atoms): 93 to 557 s each on 16 vCPUs (AMD EPYC, Intel Xeon).", "levels of the glass in our DFT code, once with HSE06 and twice with dielectric-dependent PBE0, 6 runs (143 atoms): 152 to 284 s each on 16 vCPUs (AMD EPYC, Intel Xeon).", "melt and quench of the film with PET-MAD, 16 runs (184 atoms): 2,862 to 7,077 s each on 4 vCPUs (AMD EPYC).", "relaxation of the sheet on the film with PET-MAD and D3, 16 runs (220 atoms): 398 to 995 s each on 4 vCPUs (AMD EPYC, Intel Xeon).", "r²SCAN+rVV10 relaxation of the stack in our DFT code, 16 runs (220 atoms): 69 to 180 s each on 16 vCPUs (AMD EPYC, Intel Xeon)."]}